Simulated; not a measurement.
{"formula": "Li3Ce2PuS6", "space_group": "C2/m", "property": "Bader charges", "method": {"name": "r²SCAN, with Bader's analysis of the density", "program": "our DFT code", "known_error": "In our tests on over 100 crystals, our DFT code's and VASP's mean charges of an element differed by 0.01 e in the median, and by about 0.3 e at most, in perchlorates, where our DFT code's match a calculation with all the electrons."}, "notes": ["A Bader charge is not an oxidation state: in a salt it's usually smaller, and in an alloy it also counts how the atoms share the space.", "Our own script averages the atoms' charges, and gives any maximum of the density on a bond between two like atoms of a non-metal or metalloid to those atoms.", "The values leave out spin–orbit coupling.", "The remaining notes are on the crystal's structure and ground state.", "r²SCAN leaves the 4f electron of trivalent Ce at the Fermi level, which can make an insulator a metal. A partly filled 4f shell has several states in r²SCAN, and a calculation can end in one that is up to 0.1 eV per atom above the lowest.", "A partly filled 5f shell has several states in r²SCAN, and a calculation can end in one that is up to 0.1 eV per atom above the lowest, with another gap and another ranking of the magnetic orders.", "r²SCAN puts the filled 5f levels of plutonium too high and the empty ones too low, so the real gap may be much wider than r²SCAN's.", "r²SCAN can choose the wrong magnetic order, or give one to a crystal that really has none."], "caution": "The crystal's structure or ground state is in some doubt; see the notes after the results.", "structure": {"cell": {"a": 7.042, "b": 12.265, "c": 6.611, "beta": 110.69}, "sites": [["Li", "2a", 0, 0, 0], ["Li", "4g", 0, 0.3417, 0], ["Ce", "4h", 0, 0.1673, 0.5], ["Pu", "2d", 0, 0.5, 0.5], ["S", "4i", 0.2553, 0, 0.7538], ["S", "8j", 0.2522, 0.1641, 0.2455]], "relaxed_in": "r²SCAN", "starting_structure": "a calculated one from the Alexandria database"}, "values": {"mean_charges_e": {"Li": 0.91, "Ce": 1.86, "Pu": 1.81, "S": -1.38}, "mean_basin_volumes_Å3": {"Li": 4.1, "Ce": 19.9, "Pu": 20.2, "S": 32.4}}, "ground_state": {"method": "r²SCAN", "program": "our DFT code", "energy_above_hull_meV_per_atom": 30, "magnetic_order": "ferromagnetic", "kind_of_order_is_decided_in_this_method": false}, "notes_on_the_results": {"notes": ["The remaining notes are on the crystal's structure and ground state.", "The ground state's moments on plutonium are the spins alone, without the orbital moments that spin–orbit coupling brings. The real moments on plutonium, and their order, may be quite different, or they may vanish.", "The magnetic order is undecided, since the states that were compared may fill their orbitals differently."]}, "run_times": {"this_property": ["Our DFT code, r²SCAN single point with Bader charges (12 atoms, 135 k-points, spin-polarised): 1.9 min on 16 vCPUs (Intel Xeon)."]}}